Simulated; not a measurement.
{"formula": "Mg3CdTe4", "space_group": "P-43m", "property": "a dopant's or impurity's charge states, levels and formation energy", "of": {"defect": "Sn on Cd's site"}, "series": ["Guests on Cd's site in Mg3CdTe4 (P-43m)", "Sn on Cd's site in different crystals"], "results": {"r²SCAN+rVV10": {"method": {"name": "r²SCAN+rVV10 supercell at one k-point, searched from several starting structures in PBEsol, corrected for its size, and set against HSE06's band edges, with the energies of the states that are stable or nearly so from a larger supercell of 96 atoms", "program": "VASP 6.6.1 for the supercells and the alignment of the band edges, and our DFT code for the host's permittivities, gap in HSE06 and competing phases, with our own scripts for the search, the relaxations and the size correction", "known_error": "As it's run here, against 16 measured levels of s and p elements on a site (12 in Si or Ge), this method was 0.09 eV off on average, or 7% of the gap (34% at worst), where guessing mid-gap is 31% off. That passed our mark. It gave no value for 2 more. The tests of the method as it's run here weren't blind: the calculation, and our rules for which values count, were refined after results on those cases had been seen, though nothing was fitted to them. Formation energies were checked only for 8 interstitial 3d metals in Si, and were 0.43 eV (16%) from measured ones on average, and mostly too low.", "formation_energies": "They are VASP's, all raised by 0.01 eV, which is our DFT code's difference from it on single points at a charge of 0, each with its own elements. That is because VASP's PAW files here are lighter."}, "values": {"host_band_gap_in_HSE06_eV": 2.75, "stable_charges": [2, 1, 0], "transition_levels": [{"charges": "+2/+1", "above_valence_band_eV": 0.78, "below_conduction_band_eV": 1.98}, {"charges": "+1/0", "above_valence_band_eV": 1.29, "below_conduction_band_eV": 1.46}], "formation_energy_with_fermi_level_at_valence_band_top_eV": {"+2": -1.02, "+1": -0.24, "0": 1.05, "-1": 3.94, "-2": 7.21}, "formation_energy_with_fermi_level_in_mid_gap_eV": 1.05, "growth_for_these_energies": {"favours_the_defect": "most", "chemical_potentials_from_elements_at_0_K_eV": {"Sn": 0.0, "Cd": -0.47}, "in_equilibrium_with": ["solid SnTe from the Materials Project", "solid CdTe from the Materials Project"]}, "unpaired_electrons": {"+2": 0, "+1": 1, "0": 0}, "capture_of_a_carrier": {"charge_before": 1, "captures": "electron", "zero_phonon_line_eV": 1.46, "relaxation_energy_eV": 0.31, "mean_phonon_energy_meV": 22, "huang_rhys_factor": 13.9, "classical_barrier_to_nonradiative_capture_eV": 1.07, "emission_peak_if_radiative_eV": 1.15, "emission_width_at_300_K_eV": 0.31}}, "bader_charges": {"method": "Bader's partition of r²SCAN+rVV10's density in our DFT code, on VASP's structures and spins, in units of e. They are usually much smaller than formal charges.", "by_the_cell's_charge": {"+2": {"guest": 0.89, "atom_that_it_replaces": 0.62, "nearest_neighbours": [{"element": "Te", "count": 4, "mean_charge": -1.07, "in_the_perfect_crystal": -1.36}]}, "+1": {"guest": 0.77, "atom_that_it_replaces": 0.62, "nearest_neighbours": [{"element": "Te", "count": 4, "mean_charge": -1.22, "in_the_perfect_crystal": -1.36}]}, "0": {"guest": 0.71, "atom_that_it_replaces": 0.62, "nearest_neighbours": [{"element": "Te", "count": 4, "mean_charge": -1.38, "in_the_perfect_crystal": -1.36}]}}}, "second_code": {"method": "Our DFT code repeated the stable states in r²SCAN+rVV10 as single points on VASP's structures and spins, with its own PAW files and its own energies of the elements. It then searched each for a lower electronic state, with the spin free and the atoms held. The structures, the band edges, any change in a larger supercell and any hydrogen-like estimate are taken from the first calculation, so those aren't checked.", "levels_above_valence_band": {"(+2/+1)": {"VASP_eV": 0.78, "dft_eV": 0.8, "difference_as_percent_of_the_gap": 0.8}, "(+1/0)": {"VASP_eV": 1.29, "dft_eV": 1.3, "difference_as_percent_of_the_gap": 0.4}}, "formation_energy_from_the_elements_in_mid_gap": {"VASP_eV": 1.51, "dft_eV": 1.52, "difference_as_percent": 0.5}, "search_by_charge": {"+2": "It found no state more than 0.05 eV lower.", "+1": "It found no state more than 0.05 eV lower.", "0": "It found no state more than 0.05 eV lower."}}, "g0w0": {"method": "Our DFT code ran G₀W₀ from r²SCAN, without spin–orbit coupling, on the host's own cell, with a k-mesh of 3×3×3, and on the defect's closed shells, with the supercell's 48 sites and one k-point. A closed shell's quasiparticle gives the level with the atoms held, and our own code corrects that for the cell's size, taking its charge as a point. VASP's energy of the relaxation that follows is added where an electron leaves, and subtracted where one arrives. A level that takes several electrons at once is the mean of its steps. These levels weren't converged in the cell's size or checked against measurements, and a d or f level can depend strongly on the functional from which G₀W₀ starts.", "host's_gap_eV": 3.29, "levels": {"(+2/+1)": {"r²SCAN+rVV10's_level_as_percent_of_HSE06's_gap": 28, "G₀W₀'s_level_above_its_valence_band_eV": 1.06, "as_percent_of_its_gap": 32, "steps": [{"from_charge": 2, "to_charge": 1, "G₀W₀'s_level_with_the_atoms_held_eV": 1.52, "r²SCAN+rVV10's_relaxation_energy_eV": 0.43, "change_in_a_larger_supercell_eV": -0.02}]}, "(+1/0)": {"r²SCAN+rVV10's_level_as_percent_of_HSE06's_gap": 47, "G₀W₀'s_level_above_its_valence_band_eV": 1.48, "as_percent_of_its_gap": 45, "steps": [{"from_charge": 0, "to_charge": 1, "G₀W₀'s_level_with_the_atoms_held_eV": 1.18, "r²SCAN+rVV10's_relaxation_energy_eV": 0.3, "change_in_a_larger_supercell_eV": 0.01}]}}}}, "HSE06": {"method": {"name": "HSE06 supercell at one k-point, with the atoms relaxed from where r²SCAN+rVV10 left them after a search in PBEsol, and corrected for its size, with r²SCAN+rVV10's changes of energy in a larger supercell of 96 atoms", "program": "Our DFT code, after the semilocal runs in VASP 6.6.1, with our own scripts for the search, the relaxations and the size correction", "known_error": "As it's run here, against 18 measured levels of s and p elements on a site (13 in Si or Ge), this method was 0.08 eV off on average, or 9% of the gap (36% at worst), and mostly too high, where guessing mid-gap is 32% off. That passed our mark. The tests of the method as it's run here weren't blind: the calculation, and our rules for which values count, were refined after results on those cases had been seen, though nothing was fitted to them."}, "values": {"host_band_gap_eV": 2.75, "stable_charges": [2, 1, 0], "transition_levels": [{"charges": "+2/+1", "above_valence_band_eV": 0.82, "below_conduction_band_eV": 1.93}, {"charges": "+1/0", "above_valence_band_eV": 1.25, "below_conduction_band_eV": 1.51}]}}, "DD-RSH-CAM": {"method": {"name": "DD-RSH-CAM supercell at one k-point, with the atoms relaxed from where r²SCAN+rVV10 left them after a search in PBEsol, and corrected for its size, with r²SCAN+rVV10's changes of energy in a larger supercell of 96 atoms", "program": "Our DFT code, after the semilocal runs in VASP 6.6.1, with our own scripts for the search, the relaxations and the size correction", "known_error": "As it's run here, against 16 measured levels of s and p elements on a site (13 in Si or Ge), this method was 0.10 eV off on average, or 10% of the gap (42% at worst), and mostly too high, where guessing mid-gap is 31% off. That passed our mark. It gave no value for 2 more. The tests of the method as it's run here weren't blind: the calculation, and our rules for which values count, were refined after results on those cases had been seen, though nothing was fitted to them."}, "values": {"host_band_gap_eV": 3.36, "stable_charges": [2, 1, 0, -1], "transition_levels": [{"charges": "+2/+1", "above_valence_band_eV": 1.19, "below_conduction_band_eV": 2.17}, {"charges": "+1/0", "above_valence_band_eV": 1.6, "below_conduction_band_eV": 1.76}, {"charges": "0/-1", "above_valence_band_eV": 3.23, "below_conduction_band_eV": 0.12}]}}}, "formation_energy_from_the_elements_in_mid_gap": {"about": "The guest comes from its element at 0 K, and any atom that it replaces returns to its own, so no compound limits their chemical potentials. The Fermi level is in the middle of HSE06's gap, and each method has its own lowest charge there. The elements have r²SCAN's structures and magnetic orders in each method, but for weak moments and moves worth under 0.05 eV, and any change that r²SCAN found in a larger supercell is added in each. Unless it's noted otherwise, the r²SCAN and rev-vdW-DF2 values are VASP's, shifted by our DFT code's difference from it on single points in r²SCAN. The HSE06 value comes from the same code and supercells as its levels, with no dispersion forces. The rev-vdW-DF2 value comes from single points in VASP on r²SCAN's structures and spins, at each charge within 0.5 eV of the lowest in r²SCAN. HSE06's and rev-vdW-DF2's formation energies haven't been checked against measurements.", "r²SCAN+rVV10": {"program": "VASP, shifted towards our DFT code", "charge": 0, "energy_eV": 1.52}, "HSE06": {"program": "our DFT code", "charge": 0, "energy_eV": 1.61, "by_charge_with_fermi_level_at_valence_band_top_eV": {"+2": -0.46, "+1": 0.36, "0": 1.61}}, "rev-vdW-DF2": {"program": "VASP, shifted towards our DFT code", "charge": 0, "energy_eV": 1.18}, "agreement": {"on_the_sign": "they agree", "spread_eV": 0.43, "spread_as_percent_of_the_mean_size": 30}}, "explaining_quantities": {"about": "These are for the first supercell, and the charges that came out stable, except those whose energy is only an estimate. Each functional relaxes from the last one's structure, and stops once it's predicted to gain under 8 meV more (16 in r²SCAN, after its first step), so distances may be a few hundredths of an Å off its own minimum, or still the last one's. One k-point can split bonds that should be equal, by as much as 6% for a soft centre in a narrow gap, and so a splitting of that size doesn't show a real distortion. A guest's move off its site may be false too. Orbitals are Kohn–Sham ones at the supercell's one k-point, which misses the band edges, and count from that functional's own valence-band top with no correction for the cell's charge, so they aren't transition levels. The nearest atoms needn't all be bonded.", "host_band_edges_on_r²SCAN+rVV10's_structure_with_the_mean_potentials_aligned": {"r²SCAN+rVV10": {"valence_band_top_eV": 0.0, "conduction_band_bottom_eV": 2.4}, "HSE06": {"valence_band_top_eV": -0.29, "conduction_band_bottom_eV": 2.46}}, "host_static_permittivity_in_r²SCAN_principal_values": [7.9, 7.9, 7.9], "r²SCAN+rVV10": {"moments_and_shares": "within VASP's atomic spheres", "nearest_atoms_of_the_replaced_atom_Å": {"Te": [2.83, 2.83, 2.83, 2.83]}, "by_charge": {"+2": {"nearest_atoms_Å": {"Te": [2.79, 2.79, 2.79, 2.79]}, "guest_off_its_site_Å": 0.01, "largest_move_of_a_host_atom_Å": 0.11, "the_cell's_moment_μB": 0, "highest_filled_orbital": {"eV": -0.38, "percent_on_the_guest": 0}, "lowest_empty_orbital": {"eV": 1.18, "percent_on_the_guest": 31}}, "+1": {"no_atom_moved_in_this_functional": true, "nearest_atoms_Å": {"Te": [2.94, 2.94, 2.94, 2.94]}, "guest_off_its_site_Å": 0.03, "largest_move_of_a_host_atom_Å": 0.13, "the_cell's_moment_μB": 1, "moment_on_the_guest_μB": 0.14, "highest_filled_orbital": {"eV": 0.84, "percent_on_the_guest": 27}, "lowest_empty_orbital": {"eV": 1.24, "percent_on_the_guest": 28}}, "0": {"no_atom_moved_in_this_functional": true, "nearest_atoms_Å": {"Te": [3.04, 3.05, 3.06, 3.07]}, "guest_off_its_site_Å": 0.03, "largest_move_of_a_host_atom_Å": 0.27, "the_cell's_moment_μB": 0, "highest_filled_orbital": {"eV": 1.06, "percent_on_the_guest": 25}, "lowest_empty_orbital": {"eV": 3.03, "percent_on_the_guest": 33}}}}, "HSE06": {"moments_and_shares": "Hirshfeld's and Voronoi's, in our DFT code", "nearest_atoms_of_the_replaced_atom_Å": {"Te": [2.83, 2.83, 2.83, 2.83]}, "by_charge": {"+2": {"no_atom_moved_in_this_functional": true, "nearest_atoms_Å": {"Te": [2.79, 2.79, 2.79, 2.79]}, "guest_off_its_site_Å": 0.01, "largest_move_of_a_host_atom_Å": 0.11, "the_cell's_moment_μB": 0, "highest_filled_orbital": {"eV": -0.4, "percent_on_the_guest": 0}, "lowest_empty_orbital": {"eV": 1.64, "percent_on_the_guest": 20}}, "+1": {"nearest_atoms_Å": {"Te": [2.9, 2.91, 2.91, 2.91]}, "guest_off_its_site_Å": 0.02, "largest_move_of_a_host_atom_Å": 0.09, "the_cell's_moment_μB": 1, "moment_on_the_guest_μB": 0.15, "highest_filled_orbital": {"eV": 1.05, "percent_on_the_guest": 18}, "lowest_empty_orbital": {"eV": 1.72, "percent_on_the_guest": 19}}, "0": {"no_atom_moved_in_this_functional": true, "nearest_atoms_Å": {"Te": [3.04, 3.05, 3.06, 3.07]}, "guest_off_its_site_Å": 0.03, "largest_move_of_a_host_atom_Å": 0.27, "the_cell's_moment_μB": 0, "highest_filled_orbital": {"eV": 1.13, "percent_on_the_guest": 16}, "lowest_empty_orbital": {"eV": 3.46, "percent_on_the_guest": 24}}}}, "DD-RSH-CAM": {"moments_and_shares": "Hirshfeld's and Voronoi's, in our DFT code", "nearest_atoms_of_the_replaced_atom_Å": {"Te": [2.84, 2.84, 2.84, 2.84]}, "by_charge": {"+2": {"nearest_atoms_Å": {"Te": [2.76, 2.76, 2.77, 2.77]}, "guest_off_its_site_Å": 0.01, "largest_move_of_a_host_atom_Å": 0.11, "the_cell's_moment_μB": 0, "highest_filled_orbital": {"eV": -0.41, "percent_on_the_guest": 0}, "lowest_empty_orbital": {"eV": 2.32, "percent_on_the_guest": 20}}, "+1": {"nearest_atoms_Å": {"Te": [2.89, 2.89, 2.9, 2.9]}, "guest_off_its_site_Å": 0.02, "largest_move_of_a_host_atom_Å": 0.07, "the_cell's_moment_μB": 1, "moment_on_the_guest_μB": 0.16, "highest_filled_orbital": {"eV": 1.19, "percent_on_the_guest": 19}, "lowest_empty_orbital": {"eV": 2.34, "percent_on_the_guest": 20}}, "0": {"nearest_atoms_Å": {"Te": [3.04, 3.04, 3.04, 3.06]}, "guest_off_its_site_Å": 0.04, "largest_move_of_a_host_atom_Å": 0.25, "the_cell's_moment_μB": 0, "highest_filled_orbital": {"eV": 1.26, "percent_on_the_guest": 17}, "lowest_empty_orbital": {"eV": 4.02, "percent_on_the_guest": 25}}, "-1": {"no_atom_moved_in_this_functional": true, "nearest_atoms_Å": {"Te": [3.04, 3.04, 3.07, 3.67], "Mg": [3.58, 3.64, 3.65]}, "guest_off_its_site_Å": 1.15, "largest_move_of_a_host_atom_Å": 0.41, "the_cell's_moment_μB": 1, "moment_on_the_guest_μB": 0.53, "highest_filled_orbital": {"eV": 2.23, "percent_on_the_guest": 45}, "lowest_empty_orbital": {"eV": 3.83, "percent_on_the_guest": 38}}}}}, "structure": {"host": {"relaxed_in": "r²SCAN+rVV10", "relaxed_by": "our DFT code", "cell": {"a": 6.458}, "sites": [["Mg", "3c", 0, 0.5, 0.5], ["Cd", "1a", 0, 0, 0], ["Te", "4e", 0.2529, 0.2529, 0.2529]], "starting_structure": "an ordered model of a disordered alloy, made by putting other elements into a structure from the Materials Project or the Crystallography Open Database and relaxing it with the learned potential PET-OMat"}, "defect_in_r²SCAN+rVV10": {"supercell_vectors_Å": [[6.458, -6.458, 6.458], [6.458, -6.458, -6.458], [6.458, 12.917, 0.0]], "the_16_nearest_atoms_from_the_guest_by_charge_Å": {"+2": [["Te", -1.62, -1.6, 1.6], ["Te", 1.61, 1.61, 1.6], ["Te", 1.61, -1.61, -1.61], ["Te", -1.61, 1.61, -1.6], ["Mg", 3.26, 0.09, -3.26], ["Mg", -0.09, -3.27, -3.26], ["Mg", -3.27, -0.09, -3.26], ["Mg", 0.08, 3.27, -3.26], ["Mg", 0.05, -3.28, 3.26], ["Mg", 3.27, -3.27, 0.07], ["Mg", 3.28, -0.06, 3.26], ["Mg", -3.29, 0.07, 3.26], ["Mg", -0.06, 3.29, 3.26], ["Mg", -3.27, 3.28, 0.08], ["Mg", -3.28, -3.27, -0.08], ["Mg", 3.28, 3.27, -0.08]], "+1": [["Te", -1.71, -1.71, 1.67], ["Te", -1.71, 1.68, -1.71], ["Te", 1.7, 1.69, 1.7], ["Te", 1.67, -1.72, -1.71], ["Mg", 3.24, 0.02, -3.27], ["Mg", 0.03, 3.25, -3.27], ["Mg", 3.27, 3.26, -0.05], ["Mg", -3.29, 3.25, 0.03], ["Mg", -0.04, 3.27, 3.26], ["Mg", -3.29, 0.01, 3.25], ["Mg", 3.27, -0.05, 3.27], ["Mg", 3.26, -3.29, 0.02], ["Mg", 0.01, -3.3, 3.25], ["Mg", -3.28, -0.07, -3.27], ["Mg", -0.07, -3.29, -3.27], ["Mg", -3.29, -3.29, -0.05]], "0": [["Te", -1.76, -1.77, 1.74], ["Te", 1.7, -1.78, -1.79], ["Te", -1.79, 1.72, -1.78], ["Te", 1.76, 1.76, 1.8], ["Mg", 3.25, -3.26, -0.02], ["Mg", 3.25, 3.26, 0.02], ["Mg", -3.28, 3.23, 0.0], ["Mg", 3.24, -0.02, -3.28], ["Mg", -0.03, 3.25, -3.28], ["Mg", -3.28, -0.02, 3.26], ["Mg", -0.02, 3.26, 3.29], ["Mg", -0.01, -3.28, 3.27], ["Mg", 3.26, -0.02, 3.29], ["Mg", -3.29, -3.3, 0.01], ["Mg", -0.05, -3.31, -3.3], ["Mg", -3.32, -0.02, -3.29]]}}}, "notes": {"on all the methods": ["Charges from +2 to −2 were calculated, in a supercell of 48 atoms whose images lie 11.2 Å apart. There, at one mean-value k-point, away from Γ, VASP relaxed 42 defect structures with PBEsol, and then, with r²SCAN+rVV10, the best at each charge that the defect held. A relaxation stops, often at its first step in the second functional, once it is predicted to gain under 4 meV more in the first or 8 meV in the second (16 after its first step), and that gain is counted. One that runs out of steps may have up to 50 meV left. The size correction (after Kumagai and Oba) uses a static permittivity of 7.9. Of the structures in PBEsol, 16 began from random distortions, at charges of +2, +1, 0 and −1. Where PBEsol left other forms near the best there, the lowest few were relaxed in r²SCAN+rVV10 too. Last, six in PBEsol began from the best structure of a nearby charge. That stage found no clearly lower state that is counted.", "Only the nearest neighbours are listed, so longer bonds may be left out.", "Every value leaves out spin–orbit coupling, which in r²SCAN+rVV10 narrows the host's gap by 0.26 eV (11%).", "The host was relaxed with its symmetry kept. On a coarser k-mesh that both codes took, VASP's gap with the supercell's PAW files differs from our DFT code's in HSE06 by −0.081 eV (−3.0%), and in DD-RSH-CAM by −0.085 eV (−2.5%). The conduction-band bottom is set by our DFT code's gap, so depths below it from VASP's cells would change by as much against VASP's own.", "DD-RSH-CAM's share of exact exchange comes from the electronic permittivity in r²SCAN, and wasn't made self-consistent.", "The search can still miss a lower structure. In 91 settled defects of a random sample, twelve further random starting structures at each charge that they held lowered the least energy at some Fermi level by over 0.1 eV in 11, in r²SCAN's first supercell. The median of those falls was 0.4 eV (17% of the gap), and the largest 1.9 eV. Counting unstable charges too, 27 of 424 states fell by over 0.1 eV. This record's values include no such further random structures.", "To scale any error here, 0.1 eV is 3.6% of this crystal's gap in HSE06. The tests and other runs of ours that the methods' notes cite mostly used earlier builds of the programs."], "on r²SCAN+rVV10": ["Aligned by the mean electrostatic potential, HSE06's valence-band top lies 0.29 eV below r²SCAN+rVV10's, and its conduction-band bottom 0.06 eV above r²SCAN+rVV10's, whose gap is 2.40 eV with the supercell's settings. Unless it is said below, a deep level stays put while those edges move, so its depth changes by that edge's shift.", "With r²SCAN+rVV10, VASP also relaxed the states that are stable or nearly so in a larger supercell, of 96 atoms whose images lie 15.8 Å apart, and corrected them likewise. That changed their energies by −0.01 eV at +2, −0.03 eV at +1, −0.02 eV at 0 and −0.02 eV at −1. The results include those changes, while the structures and the relaxation that follows a capture are the first cell's. Any other charge takes the change of the nearest one that was repeated. Counting from the valence-band top, the first cell alone gave (+2/+1) at 0.80 eV; (+1/0) at 1.28 eV.", "No negative state was found to be stable in the gap (though the crossing (0/−1) lies only 0.13 eV inside the conduction band).", "At a charge of +2, it has 4 Te at 2.79 Å, where Cd had 4 Te at 2.83 Å. At a charge of +1, with one unpaired electron and 88% of the atoms' spin on one Sn and four Te, it has 4 Te at 2.94 Å, where Cd had 4 Te at 2.83 Å. At a charge of 0, it has 4 Te at 3.04 to 3.07 Å, where Cd had 4 Te at 2.83 Å.", "At a charge of −2 it or the atoms near it can rearrange, but the best such structure that was found misses being stable by 0.65 eV where it comes nearest: it has 4 Te at 3.08 to 3.74 Å and 2 Mg at 3.13 Å, where Cd had 4 Te at 2.83 Å, and lies 1.0 Å off the site.", "These energies put the crystal 1 meV per atom above its competing phases of other formulas, which is within the functional's error, so it is taken as level with them, which narrows the chemical potentials' range or fixes them.", "At a charge of +1 the defect can capture an electron from the conduction-band bottom, which frees 1.46 eV. The atoms then move, by 3.6 amu^½ Å in mass-weighted distance, and give 0.31 eV to phonons, so the emission peaks at 1.15 eV. Of that relaxation, 0.09 eV is the correction for the cell's size, mostly for the ions' polarisation beyond it. The motion and its forces are only those within the cell. By the forces that set off that motion, the phonons' mean energy is 22 meV, and so the Huang–Rhys factor is 14. That makes the band 0.20 eV wide at half its height in the cold, and 0.31 eV at 300 K. The two states' parabolas cross 1.1 eV up, which is the classical barrier to capture without light. Any error in HSE06's gap passes into these energies. Stiff modes rule the phonons' mean energy, so the Huang–Rhys factor is a lower bound. In our tests of an earlier version of this method in GaN, emission peaks were 0.15 to 0.9 eV too low, or 4 to 26% of its gap.", "With the Fermi level less than 0.51 eV above the valence-band top its energy is below zero, so it would form until it had pushed the Fermi level back.", "HSE06 often makes so wide a gap too narrow, by a few tenths of an eV or, in the widest, by over 2 eV, so levels may lie further from one edge or both than is given, and one just inside the true gap may be missed. The edges' error also passes into the formation energies of charged states, and of those with a shallow or localised carrier.", "The chemical potentials rest on energies at 0 K in r²SCAN+rVV10, by our DFT code, of the elements, the host and any competing phases, each relaxed within its symmetry and searched for lower magnetic states in small cells. Those phases were picked from lists of known and predicted crystals by earlier calculations and learned potentials' estimates, so one may have been missed. Unmeasured cells that seem to be only the host with a little of the guest weren't counted.", "The formation energy depends only on the difference between the two chemical potentials, and other pairs may give the same."], "on HSE06": ["Our DFT code then relaxed the perfect cell and five of the defect's structures in HSE06, on the same lattice but without dispersion forces. The perfect cell's atoms hardly moved. The valence-band top and the gap of 2.75 eV are HSE06's by our DFT code for the crystal's own cell, whose atoms were relaxed likewise, but on a k-mesh and with its symmetry kept. That hardly changed the gap.", "At each structure's end our DFT code searched for a lower electronic state, with the net spin free. The atoms were held in that search, so it can miss a state that is lower only once they have moved. For the states that count it found none more than 0.03 eV lower.", "With r²SCAN+rVV10, VASP also relaxed the states that are stable or nearly so in a larger supercell, of 96 atoms whose images lie 15.8 Å apart, and corrected them likewise. That changed their energies by −0.01 eV at +2, −0.03 eV at +1, −0.02 eV at 0 and −0.02 eV at −1. HSE06 wasn't run in that cell, and its energies at those charges are given the same changes. Any other charge takes the change of the nearest one that was repeated.", "No negative state was found to be stable in the gap (though the crossing (0/−1) lies only 0.16 eV inside the conduction band).", "Counting from the valence-band top, the study from r²SCAN+rVV10's energies, in the same gap, has (+2/+1) at 0.78 eV; (+1/0) at 1.29 eV.", "At a charge of +2, it has 4 Te at 2.79 Å, where Cd had 4 Te at 2.83 Å. At a charge of +1, with one unpaired electron and 80% of the atoms' spin on four Te and one Sn, it has 4 Te at 2.91 Å, where Cd had 4 Te at 2.83 Å. At a charge of 0, it has 4 Te at 3.04 to 3.07 Å, where Cd had 4 Te at 2.83 Å.", "At a charge of −2 it can rearrange, but the best such structure that was found misses being stable by 0.61 eV where it comes nearest: it has 4 Te at 3.09 to 3.68 Å and 2 Mg at 3.16 Å, where Cd had 4 Te at 2.83 Å, and lies 1.0 Å off the site.", "The defect's own relaxation in HSE06 gained 0.00 eV at +2, 0.01 eV at +1, 0.00 eV at 0, 0.00 eV at −1 and 0.01 eV at −2.", "Of that relaxation, 0.09 eV is the correction for the cell's size, mostly for the ions' polarisation beyond it. The motion and its forces are only those within the cell. By the forces that set off that motion, the phonons' mean energy is 21 meV, and so the Huang–Rhys factor is 19. That makes the band 0.21 eV wide at half its height in the cold, and 0.35 eV at 300 K. The two states' parabolas cross 0.77 eV up, which is the classical barrier to capture without light. Any error in HSE06's gap passes into these energies. Stiff modes rule the phonons' mean energy, so the Huang–Rhys factor is a lower bound. This hybrid's light, as it's calculated here, wasn't checked against measurement.", "HSE06 often makes so wide a gap too narrow, by a few tenths of an eV or, in the widest, by over 2 eV, so levels may lie further from one edge or both than is given, and one just inside the true gap may be missed."], "on DD-RSH-CAM": ["Our DFT code then relaxed the perfect cell and six of the defect's structures in DD-RSH-CAM, on the same lattice but without dispersion forces. The perfect cell's atoms moved by up to 0.01 Å, which gained 0.00 eV, and the defect's structures were given the same moves beforehand. The valence-band top and the gap of 3.36 eV are DD-RSH-CAM's by our DFT code for the crystal's own cell, whose atoms were relaxed likewise, but on a k-mesh and with its symmetry kept. That narrowed the gap by 0.01 eV. DD-RSH-CAM's share of exact exchange falls from 100% at short range to 18% at long range, which is the inverse of the crystal's electronic permittivity, and is half way between at 0.4 Å.", "At each structure's end our DFT code searched for a lower electronic state, with the net spin free. The atoms were held in that search, so it can miss a state that is lower only once they have moved. For the states that count it found none more than 0.03 eV lower.", "With r²SCAN+rVV10, VASP also relaxed the states that are stable or nearly so in a larger supercell, of 96 atoms whose images lie 15.8 Å apart, and corrected them likewise. That changed their energies by −0.01 eV at +2, −0.03 eV at +1, −0.02 eV at 0 and −0.02 eV at −1. DD-RSH-CAM wasn't run in that cell, and its energies at those charges are given the same changes. Any other charge takes the change of the nearest one that was repeated.", "Counting from the valence-band top, the study from r²SCAN+rVV10's energies, in HSE06's gap of 2.8 eV, has (+2/+1) at 0.78 eV; (+1/0) at 1.29 eV. That puts (+2/+1) 1.98 eV and (+1/0) 1.46 eV below HSE06's conduction-band bottom.", "At a charge of +2, it has 4 Te at 2.77 Å, where Cd had 4 Te at 2.84 Å. At a charge of +1, with one unpaired electron and 82% of the atoms' spin on four Te and one Sn, it has 4 Te at 2.89 Å, where Cd had 4 Te at 2.84 Å. At a charge of 0, it has 4 Te at 3.04 Å, where Cd had 4 Te at 2.84 Å. At a charge of −1, with one unpaired electron and 53% of the atoms' spin on one Sn, it has 4 Te at 3.04 to 3.67 Å and 3 Mg at 3.58 to 3.65 Å, where Cd had 4 Te at 2.84 Å, and lies 1.1 Å off the site.", "At a charge of −2 it can rearrange, but the best such structure that was found misses being stable by 0.20 eV where it comes nearest: it has 4 Te at 3.09 to 3.68 Å and 2 Mg at 3.18 Å, where Cd had 4 Te at 2.84 Å, and lies 1.0 Å off the site.", "The defect's own relaxation in DD-RSH-CAM gained 0.01 eV at +2, 0.01 eV at +1, 0.00 eV at 0, 0.00 eV at −1 and 0.01 eV at −2.", "Of that relaxation, 0.09 eV is the correction for the cell's size, mostly for the ions' polarisation beyond it. The motion and its forces are only those within the cell. By the forces that set off that motion, the phonons' mean energy is 20 meV, and so the Huang–Rhys factor is 22. That makes the band 0.23 eV wide at half its height in the cold, and 0.37 eV at 300 K. The two states' parabolas cross 0.95 eV up, which is the classical barrier to capture without light. Any error in DD-RSH-CAM's gap passes into these energies. Stiff modes rule the phonons' mean energy, so the Huang–Rhys factor is a lower bound. This hybrid's light, as it's calculated here, wasn't checked against measurement."]}, "run_times": ["HSE06 single point, with a search for lower states, in our DFT code, 2 runs (48 atoms): 95 to 160 s each on 8 vCPUs (AMD EPYC).", "HSE06 relaxation, with a search for lower states, in our DFT code, 6 runs (48 atoms): 78 to 555 s each on 8 vCPUs (AMD EPYC, Intel Xeon).", "HSE06 band edges of the host in our DFT code (8 atoms): 6 s on 16 vCPUs (AMD EPYC).", "HSE06 relaxation of the host's own cell in our DFT code (8 atoms): 12 s on 8 vCPUs (Intel Xeon).", "HSE06 band edges of the host in our DFT code (8 atoms): 13 s on 8 vCPUs (Intel Xeon).", "DD-RSH-CAM single point, with a search for lower states, in our DFT code, 2 runs (48 atoms): 216 to 249 s each on 8 vCPUs (AMD EPYC, Intel Xeon).", "DD-RSH-CAM relaxation, with a search for lower states, in our DFT code, 7 runs (48 atoms): 153 to 1,053 s each on 8 vCPUs (AMD EPYC, Intel Xeon).", "DD-RSH-CAM band edges of the host in our DFT code (8 atoms): 9 s on 16 vCPUs (AMD EPYC).", "DD-RSH-CAM relaxation of the host's own cell in our DFT code (8 atoms): 51 s on 8 vCPUs (Intel Xeon).", "DD-RSH-CAM band edges of the host in our DFT code (8 atoms): 52 s on 8 vCPUs (Intel Xeon).", "HSE06 single point of a reference in our DFT code, 2 runs (2 atoms): 12 to 17 s each on 8 vCPUs (AMD EPYC).", "r²SCAN+rVV10 single point, with a search for lower states, in our DFT code, 4 runs (48 atoms): 95 to 252 s each on 8 vCPUs (Intel Xeon).", "r²SCAN+rVV10 single point of a reference in our DFT code, 2 runs (2 atoms): 4 to 8 s each on 8 vCPUs (AMD EPYC).", "G₀W₀ of the host in our DFT code (8 atoms): 9 s on 16 vCPUs (AMD EPYC).", "G₀W₀ of a doped supercell in our DFT code, 2 runs (48 atoms): 171 to 676 s each on 16 vCPUs (Intel Xeon)."]}